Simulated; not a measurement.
{"title": "On fluorinated α-Al₂O₃(0001), with 10.2 F per nm², one Al atom takes 1 TMEDA", "sort": "ligand addition", "process": "A model of a step in thermal atomic layer etching. Materials and reagents are varied systematically, so this pair needn't be a known or workable etch.", "surface": "fluorinated α-Al₂O₃(0001), with 10.2 F per nm². The reacting atom is one of the top Al atoms, chosen for its bonds to F. As prepared it has 2 O and 2 F as neighbours, of which 1 F is terminal. But the starting surface here is a rebuilt form that a search found, 0.97 eV below the prepared one in r²SCAN+rVV10, in which the Al atom has moved 5.5 Å and has 3 F and 3 O as neighbours.", "notation": "Each energy is that of its equation's right side less the left, so it's negative where energy is released. What isn't in square brackets is a gas. TMEDA is tetramethylethylenediamine.", "series": [{"series": "On fluorides and fluorinated surfaces, a metal atom takes 1 TMEDA", "what_changes": "the surface", "here": "fluorinated α-Al₂O₃(0001), with 10.2 F per nm²"}, {"series": "On surfaces of Al₂O₃ that end in a halide, a metal atom takes 1 TMEDA", "what_changes": "the face or the site", "here": "fluorinated α-Al₂O₃(0001), with 10.2 F per nm²"}, {"series": "On fluorinated α-Al₂O₃(0001), with 10.2 F per nm², one Al atom takes 1 of a neutral base", "what_changes": "the ligand", "here": "TMEDA"}], "method": {"slab": "The slab was cut from the bulk crystal, with 4 Al–O₃–Al layers, of which the lowest is held. Some of the top layer's O were each exchanged for two F, at places that were sought with the learned potential PET-MAD and ranked in r²SCAN+rVV10. Its back has the same ending, which is held too. For this record DFT relaxed all but the 42 held atoms of the slab's 154 (Al₅₆O₇₀F₂₈), in a periodic cell of 12.58 by 12.58 Å at 120° (1.37 nm²) that is 30 Å high.", "dft": "Plane-wave PAW DFT in our DFT code, with a cutoff of 570 eV (around which the plane waves fade out), the Γ point alone, Gaussian smearing of 0.02 eV and a dipole correction. Each gas is one molecule in a box, at the same cutoff. Structures were converged on r²SCAN+rVV10's own forces, to 0.03 eV/Å unless a doubt says otherwise, by our optimiser, in which a learned potential only chooses the next point. Each energy is then a single point with a search for lower electronic states, magnetic ones included. The values in HSE06-D3(BJ), rev-vdW-DF2, RPBE and ωB97M-V are such single points on r²SCAN+rVV10's structures, and not those methods' own minima or saddles. RPBE has no dispersion term, so can put a state that dispersion binds, as it does a large adsorbed molecule, far too high.", "search": "Each changed surface was searched with the potential PET-MAD-S 1.6, learned from r²SCAN without spin, with D3(BJ) added, in 624 to 816 relaxations from random starts, short hot dynamics, ligands placed anew and hops of anions. Only forms in which every ligand is whole and bonded to the reacting atom, and no other metal atom has moved by over 1.6 Å, were counted. Those counts include a deeper search, from new starts and with more moves of anions, for the starting surface, the surface with 1 TMEDA on its Al atom and the surface without its Al atom and 3 F. The prepared surface stays the start unless DFT puts another form over 0.1 eV lower. For the surface with 1 TMEDA on its Al atom, DFT also relaxed a form that was found from another start. A further search began from a form of the state before that DFT had relaxed. The vacancy was also searched without the limit on moves, which found nothing over 0.1 eV below the given form. More starts were then made from these states' forms and their relatives' (with other ligands, or more or fewer, on this slab or a like one), and most were first relaxed and ranked with a second learned potential. Such a start led DFT to the given form of [the starting surface] and [the surface without its Al atom and 3 F]. This record's counts and times leave out that ranking, and the starts that weren't kept. Molecules' shapes and spins were searched with the learned potential OrbMol-v2. DFT relaxed the lowest one or few of each, and its own lowest is given. A lower form may exist."}, "known_errors": ["This sort of step hasn't been checked against measurements on surfaces.", "A search with twice the effort and another seed led DFT to a form of one of the changed surfaces over 0.1 eV lower in 11 of 46 repeated cases (by up to 1.33 eV). Those repeats were made without any deeper search. On halides, slabs with 1.5 to 2.1 times the atoms changed 12 cases' energies by 0.076 eV on average (2.1% of their mean size), and by at most 0.22. VASP, on the same structures and where it found the same total moments, changed 26 cases' energies by 0.035 eV on average (1.3% of their mean size), and by at most 0.18. A finer k-mesh changed 24 cases' energies by 0.007 eV on average (0.2% of their mean size), and by at most 0.08.", "With two or more ligands on the atom, one search alone can miss a far lower form. ", "Molecules and crystals passed our check of the changes between like cases, against measured or tabulated enthalpies, which include the vibrations that these energies lack. r²SCAN+rVV10's mean errors, with their shares of the enthalpies' mean size, were 0.17 eV (5%) for 19 sublimations of halides, 0.10 eV (9%) for 13 gaseous dimers and adducts, 0.31 eV (33%) for 9 gas reactions that each exchange two to four F for Cl (half of it from InF₃ alone) and 0.33 eV (35%) for 4 reactions that form gaseous acetylacetonates. In the first two groups its values mostly lie above the enthalpies. On r²SCAN+rVV10's structures the four shares were 4, 8, 50 and 52% in HSE06-D3(BJ); 11, 10, 39 and 46% in rev-vdW-DF2; 43, 42, 41 and 53% in RPBE; 4, 5, 35 and 24% in ωB97M-V.", "Energies are electronic ones, extrapolated to no smearing, with no zero-point, thermal or entropy terms and no spin–orbit coupling. They hold for this slab and coverage, and the slab's size wasn't varied for this case.", "These are differences between minima. No barrier was calculated, nor any decomposition of the ligands, and each gas is the one written molecule, though some would condense or form larger ones."], "values": [{"quantity": "energy to take up the last ligand", "definition": "[the starting surface] + TMEDA → [the surface with 1 TMEDA on its Al atom]", "eV": {"r²SCAN+rVV10": -2.29, "HSE06-D3(BJ)": -2.18, "rev-vdW-DF2": -1.95, "RPBE": -0.13, "ωB97M-V": -2.39}, "agreement": "The 4 methods with dispersion agree on the sign, and span 0.44 eV, or 19% of r²SCAN+rVV10's value. RPBE, without dispersion, has the same sign as r²SCAN+rVV10."}, {"quantity": "energy for the atom to leave with its ligands", "definition": "[the surface with 1 TMEDA on its Al atom] → [the surface without its Al atom and 3 F] + AlF₃(TMEDA)", "eV": {"r²SCAN+rVV10": 4.44, "HSE06-D3(BJ)": 4.36, "rev-vdW-DF2": 3.84, "RPBE": 1.67, "ωB97M-V": 4.45}, "agreement": "The 4 methods with dispersion agree on the sign, and span 0.61 eV, or 14% of r²SCAN+rVV10's value. RPBE, without dispersion, has the same sign as r²SCAN+rVV10."}, {"quantity": "energy for the atom to leave as its plain halide", "definition": "[the starting surface] → [the surface without its Al atom and 3 F] + AlF₃", "eV": {"r²SCAN+rVV10": 4.46, "HSE06-D3(BJ)": 4.29, "rev-vdW-DF2": 3.89, "RPBE": 2.86, "ωB97M-V": 4.3}, "agreement": "The 4 methods with dispersion agree on the sign, and span 0.57 eV, or 13% of r²SCAN+rVV10's value. RPBE, without dispersion, has the same sign as r²SCAN+rVV10."}, {"quantity": "energy of the whole removal from this site", "definition": "[the starting surface] + TMEDA → [the surface without its Al atom and 3 F] + AlF₃(TMEDA)", "eV": {"r²SCAN+rVV10": 2.15, "HSE06-D3(BJ)": 2.17, "rev-vdW-DF2": 1.9, "RPBE": 1.54, "ωB97M-V": 2.06}, "agreement": "The 4 methods with dispersion agree on the sign, and span 0.27 eV, or 13% of r²SCAN+rVV10's value. RPBE, without dispersion, has the same sign as r²SCAN+rVV10."}], "notes": ["With 1 TMEDA, 1 of the surface's own F has gone to a new site, and that state's energy includes this, on which the methods can differ much."], "states": {"about": "All of these are r²SCAN+rVV10's, unless a key names another method. An atom's number is its place in the cell, and a bonded neighbour is any atom within about 1.3 times the sum of the covalent radii. A slab's gap and edges are those of the whole thin slab at its k-points, surface states and underside included, so they aren't the material's own. Where a molecule has no bound empty level, its LUMO is a state of its box. The dipole is the whole cell's, and is positive where its positive end is on top. Numbers differ from state to state. Positions are those of the reacting atom, its ligands and their bonded neighbours, or of the atoms around a vacancy, with the vacuum along +z.", "each": [{"state": "the starting surface", "formula": "Al₅₆O₇₀F₂₈", "other_starts_relaxed_by_dft_lie_higher_by_eV": [0.2, 0.27, 0.4, 0.97], "bonded_neighbours_Å": {"Al144": "F136 1.73, F149 1.85, F150 1.91, O127 1.89, O125 1.92, O121 1.93"}, "bonds_that_tie_it_to_the_surface_Å": {"Al144": [1.73, 1.85, 1.89, 1.91, 1.92, 1.93]}, "bader_charges_e": {"Al144": 2.62}, "gap_eV": {"r²SCAN+rVV10": 5.84, "HSE06-D3(BJ)": 6.89}, "band_edges_from_the_vacuum_eV": {"r²SCAN+rVV10": {"highest_filled": -8.89, "lowest_empty": -3.05}, "HSE06-D3(BJ)": {"highest_filled": -9.8, "lowest_empty": -2.9}}, "dipole_e_Å": 0.89, "positions_Å": "O121 10.51 3.51 14.92; O125 9.64 1.13 14.73; O127 12.09 1.51 14.76; F136 9.49 2.67 16.96; Al144 10.77 1.96 16.04; F149 10.54 0.27 16.77; F150 12.40 2.51 16.88"}, {"state": "the surface with 1 TMEDA on its Al atom", "formula": "Al₅₆C₆H₁₆N₂O₇₀F₂₈", "other_starts_relaxed_by_dft_lie_higher_by_eV": [0.03, 0.17, 0.41, 0.47, 1.36, 1.45, 1.45, 1.49], "bonded_neighbours_Å": {"Al144": "F153 1.80, F152 1.94, O127 1.85, O121 1.96, O125 2.02, N155 2.11"}, "bonds_that_tie_it_to_the_surface_Å": {"Al144": [1.8, 1.85, 1.94, 1.96, 2.02]}, "ligands'_bonds_to_metal_atoms_Å": ["TMEDA: N155–Al144 2.11, N160–Al145 2.07"], "rise_from_its_starting_place_Å": 0.09, "bader_charges_e": {"Al144": 2.59, "N155": -1.16, "N160": -1.18, "sum over the ligands": 0.11}, "gap_eV": {"r²SCAN+rVV10": 6.37, "HSE06-D3(BJ)": 7.36}, "band_edges_from_the_vacuum_eV": {"r²SCAN+rVV10": {"highest_filled": -7.18, "lowest_empty": -0.81}, "HSE06-D3(BJ)": {"highest_filled": -8.05, "lowest_empty": -0.69}}, "dipole_e_Å": 2.31, "positions_Å": "O121 10.52 3.51 14.95; O125 9.67 1.14 14.70; O127 12.19 1.48 14.98; Al144 10.83 1.98 16.13; Al145 13.92 1.09 15.93; F152 10.32 0.23 16.83; F153 9.28 2.56 16.83; N155 11.74 2.93 17.78; C156 11.32 2.16 18.98; C157 11.15 4.30 17.94; C158 13.24 3.17 17.75; C159 14.16 2.20 18.50; N160 15.11 1.53 17.57; C161 16.25 2.43 17.33; C162 15.63 0.30 18.22; H163 11.63 1.12 18.90; H164 10.23 2.20 19.04; H165 11.73 2.61 19.89; H166 11.39 4.91 17.07; H167 11.59 4.77 18.82; H168 10.08 4.25 18.07; H169 13.54 3.27 16.69; H170 13.40 4.18 18.14; H171 14.74 2.75 19.25; H172 13.60 1.43 19.01; H173 16.95 1.96 16.65; H174 16.75 2.66 18.28; H175 15.90 3.37 16.90; H176 16.36 -0.17 17.56; H177 14.82 -0.40 18.40; H178 16.13 0.56 19.16"}, {"state": "TMEDA", "formula": "C₆H₁₆N₂", "bader_charges_e": {"N6": -1.03}}, {"state": "the surface without its Al atom and 3 F", "formula": "Al₅₅O₇₀F₂₅", "other_starts_relaxed_by_dft_lie_higher_by_eV": [0.55, 0.56, 0.66, 0.76, 0.76, 0.93], "bonded_neighbours_Å": {"O125": "Al143 1.69, Al119 1.81, Al106 1.92", "O127": "Al144 1.74, Al113 1.78, Al106 1.87", "O121": "Al141 1.74, Al117 1.78, Al106 1.86", "Al141": "F147 1.64, F134 1.88, O133 1.74, O121 1.74", "Al143": "O125 1.69, O120 1.70, O129 1.71", "F148": "Al144 1.64", "Al119": "O133 1.77, O125 1.81, O88 1.90, O101 1.94, O98 2.00, F136 1.81", "F136": "Al119 1.81, Al110 1.83"}, "gap_eV": {"r²SCAN+rVV10": 5.66, "HSE06-D3(BJ)": 6.65}, "dipole_e_Å": 0.97, "positions_Å": "Al119 8.04 1.61 13.92; O121 10.47 3.60 14.77; O125 9.54 1.13 14.81; O127 12.18 1.55 14.78; F136 6.96 0.37 14.67; Al141 8.96 3.99 15.53; Al143 9.84 -0.53 15.00; F148 13.44 2.67 17.14"}, {"state": "AlF₃(TMEDA)", "formula": "AlC₆H₁₆N₂F₃", "bonded_neighbours_Å": {"Al1": "F4 1.68, F3 1.68, F2 1.70, N10 2.12, N5 2.21"}, "bader_charges_e": {"Al1": 2.59, "F2": -0.89, "F3": -0.89, "F4": -0.89, "N5": -1.13, "N10": -1.16}, "homo_lumo_gap_eV": {"r²SCAN+rVV10": 6.39, "HSE06-D3(BJ)": 6.82}, "positions_Å": "Al1 7.88 9.13 7.67; F2 7.54 10.26 6.46; F3 9.20 8.25 7.08; F4 6.36 8.44 7.88; N5 8.30 8.18 9.62; C6 7.18 8.33 10.56; C7 8.55 6.74 9.42; C8 9.51 8.85 10.11; C9 9.30 10.34 10.05; N10 8.84 10.71 8.69; C11 10.01 11.03 7.83; C12 7.97 11.91 8.75; H13 7.45 7.96 11.56; H14 6.87 9.38 10.64; H15 6.33 7.78 10.17; H16 9.39 6.62 8.74; H17 7.66 6.30 8.97; H18 8.76 6.25 10.37; H19 10.33 8.55 9.46; H20 9.76 8.54 11.14; H21 10.22 10.89 10.30; H22 8.54 10.65 10.77; H23 9.66 11.21 6.82; H24 10.53 11.91 8.23; H25 10.68 10.17 7.81; H26 8.50 12.74 9.22; H27 7.67 12.17 7.74; H28 7.07 11.68 9.33"}, {"state": "AlF₃", "formula": "AlF₃", "bonded_neighbours_Å": {"Al1": "F4 1.63, F3 1.63, F2 1.63"}, "bader_charges_e": {"Al1": 2.6, "F4": -0.87}}]}, "run_times": ["r²SCAN+rVV10 relaxation in our DFT code, with the learned potential PET-MAD choosing the steps, 30 runs (150 to 178 atoms): 65 to 509 s each on 16 vCPUs (AMD EPYC, AMD EPYC 9755, Intel Xeon, Intel Xeon 6975P-C).", "r²SCAN+rVV10 single point in our DFT code, with a search for lower electronic states, 29 runs (150 to 178 atoms): 54 to 343 s each on 16 vCPUs (AMD EPYC, AMD EPYC 9755, Intel Xeon, Intel Xeon 6975P-C).", "search for low forms with the learned potential PET-MAD and D3(BJ), 9 runs (150 to 178 atoms): 1,798 to 8,521 s each on 16 vCPUs (AMD EPYC).", "search for low forms with the learned potential PET-MAD and D3(BJ), 2 runs (154 atoms): 2,964 to 3,187 s each on 32 vCPUs (AMD EPYC, Intel Xeon).", "rev-vdW-DF2 single point in our DFT code, with a search for lower electronic states, 4 runs (150 to 178 atoms): 88 to 110 s each on 16 vCPUs (AMD EPYC 9755, Intel Xeon).", "RPBE single point in our DFT code, with a search for lower electronic states, 4 runs (150 to 178 atoms): 62 to 91 s each on 16 vCPUs (AMD EPYC 9755, Intel Xeon).", "HSE06-D3(BJ) single point in our DFT code, with a search for lower electronic states, 4 runs (150 to 178 atoms): 13 to 21 s each on one H100.", "ωB97M-V single point in our DFT code, with a search for lower electronic states, 4 runs (150 to 178 atoms): 32 to 40 s each on one H100.", "search for a molecule's low forms with the learned potential OrbMol-v2, 3 runs (4 to 28 atoms): 21 to 60 s each on 8 vCPUs (AMD EPYC, Intel Xeon).", "r²SCAN+rVV10 relaxation of a molecule in our DFT code, with the learned potential OrbMol-v2 choosing the steps, 3 runs (4 to 28 atoms): 13 to 97 s each on 16 vCPUs (AMD EPYC, Intel Xeon).", "r²SCAN+rVV10 single point of a molecule in our DFT code, with a search for lower electronic states, 2 runs (4 to 24 atoms): 29 to 62 s each on 8 vCPUs (AMD EPYC).", "rev-vdW-DF2 single point of a molecule in our DFT code, with a search for lower electronic states, 2 runs (4 to 24 atoms): 18 to 32 s each on 8 vCPUs (AMD EPYC).", "RPBE single point of a molecule in our DFT code, with a search for lower electronic states, 2 runs (4 to 24 atoms): 10 to 18 s each on 8 vCPUs (AMD EPYC).", "HSE06-D3(BJ) single point of a molecule in our DFT code, with a search for lower electronic states, 2 runs (24 to 28 atoms): 10 to 14 s each on one H200.", "ωB97M-V single point of a molecule in our DFT code, with a search for lower electronic states, 2 runs (24 to 28 atoms): 17 to 26 s each on one H200.", "r²SCAN+rVV10 single point of a molecule in our DFT code, with a search for lower electronic states (28 atoms): 90 s on 16 vCPUs (Intel Xeon).", "rev-vdW-DF2 single point of a molecule in our DFT code, with a search for lower electronic states (28 atoms): 30 s on 16 vCPUs (AMD EPYC).", "RPBE single point of a molecule in our DFT code, with a search for lower electronic states (28 atoms): 31 s on 16 vCPUs (AMD EPYC).", "HSE06-D3(BJ) single point of a molecule in our DFT code, with a search for lower electronic states (4 atoms): 20 s on 8 vCPUs (AMD EPYC).", "ωB97M-V single point of a molecule in our DFT code, with a search for lower electronic states (4 atoms): 63 s on 8 vCPUs (AMD EPYC)."]}